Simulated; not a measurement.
{"formula": "Tl2CdGeSe4", "space_group": "I-42m", "property": "refractive index and optical absorption", "method": {"name": "r²SCAN+rVV10 by independent particles, moved to HSE06's gap, without excitons, local fields, phonons or spin–orbit coupling", "program": "dft", "known_error": "In our tests on 54 crystals with direct gaps over 1.2 eV, it missed the refractive index measured below the gap by 3% on average, while Abbe numbers were about a quarter too high, and absorption near the edge was often only half the measured."}, "notes": ["If p, d or f levels of Tl form a band edge, spin–orbit coupling mixes them, which can brighten a weak or forbidden transition, though not one that parity forbids, and can shrink the spread between polarisations.", "The onsets share the error of HSE06's gap. In our tests on 56 compounds of Tl, Pb or Bi, HSE06 without spin–orbit coupling missed the measured gap by 0.5 eV on average, and was usually too wide.", "Coordinates of k are in the reciprocal axes of the conventional cell.", "The remaining notes are on the crystal's structure and ground state.", "Without spin–orbit coupling, a narrow gap in r²SCAN+rVV10 of a compound of Sb, Te, Hg or Tl can be too wide as well as too narrow.", "With spin–orbit coupling a gap in r²SCAN+rVV10 is usually too narrow, so it needn't be nearer the real one than the gap without."], "caution": "Some of these results are doubtful; see the notes after them.", "values": {"refractive_index_at_long_wavelengths": 2.93, "electronic_permittivity": 8.6, "refractive_index_at_589_nm": 3.51, "refractive_index_at_589_nm_by_polarisation": {"across c": 3.56, "along c": 3.41}, "birefringence_at_long_wavelengths": 0.091, "birefringence_at_589_nm": 0.153, "abbe_number": null, "onset_of_direct_absorption_at_1_per_μm_eV": 2.12, "onset_above_band_gap_eV": 1.0, "onset_of_direct_absorption_at_10_per_μm_eV": 2.4, "direct_absorption_at_589_nm_per_μm": 0.8, "efficiency_of_an_ideal_solar_cell_0.5_μm_thick_by_direct_absorption_percent": 10.4}, "structure": {"cell": {"a": 7.993, "c": 6.744}, "sites": [["Tl", "4c", 0, 0.5, 0], ["Cd", "2a", 0, 0, 0], ["Ge", "2b", 0, 0, 0.5], ["Se", "8i", 0.1664, 0.1664, 0.283]], "relaxed_in": "r²SCAN+rVV10", "starting_structure": "a calculated one, made by putting other elements into a structure from the Materials Project or the Crystallography Open Database and relaxing it with the learned potential PET-OMat"}, "ground_state": {"method": "r²SCAN+rVV10", "program": "dft", "energy_above_hull_meV_per_atom": 0, "magnetic_order": "none"}, "notes_on_the_results": {"notes": ["Every transition is moved up by 0.20 eV, which makes the least direct gap 1.12 eV, as in HSE06. That is also its band gap.", "The transition across r²SCAN+rVV10's least direct gap, at the zone-boundary point k = (1, 0, 0), is forbidden or nearly so: its Kane energy 2|p|²/m is under 0.01 eV. The first transition at that point whose mean Kane energy is 1 eV or more lies 1.06 eV higher.", "Direct absorption that is under 1 per μm, but can still matter in a thick piece, begins at the least direct gap of 1.12 eV.", "Some polarisation reaches 1 per μm at 2.10 eV, and at 2.34 eV all of them do, a spread of 0.24 eV. By axis, it is first reached at 2.10 eV across c and 2.34 eV along c.", "Up to 8 eV, the mean ε₂, smoothed by 0.1 eV, has peaks of 13 at 3.7 eV and 13 at 4.9 eV.", "Light of 589 nm lies above the direct gap, so the index there is the real part of a complex one, which we haven't tested and which can change fast with the wavelength. The mean index rises by 0.3908 from 656 to 486 nm, for an Abbe number of 6.4, which doesn't count, since the crystal absorbs at or near those wavelengths.", "Sunlight (AM1.5G) offers 43.9 mA/cm² above the band gap of 1.12 eV, of which a film 500 nm thick on a mirror, with no reflection at its front, absorbs 14.2. With only the radiative loss of a perfect absorber with that gap, a film's efficiency would be 10.4%.", "Spin–orbit coupling, which is left out, narrows the least direct gap by 0.22 eV, and may move the onsets by as much. The absorption at 589 nm could then be much stronger."]}, "run_times": {"this_property": ["HSE06 single point with band energies (8 atoms, 4×4×4 k-mesh, bands at 2 k-points): 57 s on 16 vCPUs (Intel Xeon).", "r²SCAN+rVV10 single point with independent-particle optics (8 atoms, 192 k-points, 102 bands, k·p interpolation between the k-points): 95 s on 4 vCPUs (Intel Xeon).", "r²SCAN+rVV10 single point with independent-particle optics (8 atoms, 192 k-points, 1 k-point for the optics, 13 empty bands): 73 s on 4 vCPUs (Intel Xeon).", "Together these used 26 vCPU-minutes."]}}